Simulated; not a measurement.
{"formula": "La2ScIr3Ge4", "space_group": "P-4m2", "property": "Mössbauer parameters", "of": {"nucleus": "193Ir"}, "method": {"name": "r²SCAN", "program": "dft", "known_error": "These runs use's own PAW data, which differ from the ground state's."}, "notes": ["Spin–orbit coupling is left out, which can move the gradients at and beside Ir. In our tests it moved some heavy elements' by next to nothing, and Bi's in Bi₂Se₃ by over half."], "structure": {"cell": {"a": 4.293, "c": 10.72}, "sites": [["La", "2g", 0, 0.5, 0.2642], ["Sc", "1a", 0, 0, 0], ["Ir", "1b", 0.5, 0.5, 0], ["Ir", "2g", 0, 0.5, 0.6177], ["Ge", "1c", 0.5, 0.5, 0.5], ["Ge", "1d", 0, 0, 0.5], ["Ge", "2g", 0, 0.5, 0.8494]], "relaxed_in": "r²SCAN", "starting_structure": "a calculated one from the Alexandria database"}, "values": {"sites": {"Ir1": {"isomer_shift_mm_per_s": -0.31, "quadrupole_splitting_mm_per_s": 0.48, "Vzz_1e21_V_per_m2": 3.11, "asymmetry": 0, "Vzz_axis": "along c"}, "Ir2": {"isomer_shift_mm_per_s": 0.71, "quadrupole_splitting_mm_per_s": -0.62, "Vzz_1e21_V_per_m2": -3.93, "asymmetry": 0.42, "Vzz_axis": "along c (towards a neighbouring Ge)"}}, "mean_isomer_shift_mm_per_s": 0.37}, "ground_state": {"method": "r²SCAN", "program": "dft", "energy_above_hull_meV_per_atom": 86, "magnetic_order": "none"}, "notes_on_the_results": {"notes": ["The parameters are for atoms at rest. Velocities are for the γ ray of 73 keV. The splitting has the sign of eQVzz, for the ground level's tabulated quadrupole moment Q of +751 mb (Stone, IAEA, INDC(NDS)-0833, 2021). A site's number counts its element's sites in the structure's order.", "By Löwdin's projections in the DFT code, Ir1's d orbitals hold 8.08 electrons, and dxy + dx²−y² − (dxz + dyz)/2 − dz² is +0.05, with z along the axis of Vzz; Ir2's d orbitals hold 8.10 electrons, and dxy + dx²−y² − (dxz + dyz)/2 − dz² is −0.04, with z along the axis of Vzz. These counts move charge from anions to cations, so they compare only between sites with like neighbours, and to about 0.03 electron. A positive imbalance makes Vzz more positive, but uneven p orbitals, which aren't counted, often outweigh it.", "The isomer shift is against Ir metal, from the density at the nucleus by a straight line that is fitted to the measured shifts of 7 sites. So few sites make the known error itself unsure, and five of them are complex ions, which we calculated in salts of our own choice."]}, "run_times": {"this_property": ["r²SCAN single point with electric field gradients (10 atoms, 1,960 k-points): 3.8 min on 4 vCPUs (Intel Xeon).", "r²SCAN single point with electric field gradients on a coarser k-mesh as a check (10 atoms, 968 k-points): 54 s on 4 vCPUs (Intel Xeon).", "r²SCAN single point (10 atoms, 432 k-points): 37 s on 4 vCPUs (AMD EPYC).", "Together these used 21 vCPU-minutes."]}}